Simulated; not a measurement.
{"formula": "Ba2Cu2Te2S", "space_group": "C2/m", "property": "electronic permittivity and Born charges", "method": {"name": "HSE06 perturbation theory, with the ions held, on the structure from r²SCAN+rVV10", "program": "dft", "known_error": "In our tests of HSE06 on 19 crystals without moments, the electronic permittivity was typically 2% from the measured one, and at worst 35% too low."}, "notes": ["The indices and the reflectance, at normal incidence, hold well below the gap and above the vibrations, and the polarisability is by Clausius and Mossotti's relation. A single permittivity is a mean over directions, and the single index and the reflectance follow from the mean electronic permittivity. The principal indices are listed lowest first, and the birefringence is their spread.", "Tensors have x along a and y in the plane of a and b, and a Born tensor is that of the atom at its site's listed position, with a row for each direction of the field.", "The structure's stability wasn't tested in HSE06.", "The values leave out spin–orbit coupling.", "The remaining notes are on the crystal's structure and ground state.", "r²SCAN+rVV10 puts Cu's and Ag's filled d levels too high, so such a compound's gap is typically 0.6 to 1.1 eV too narrow, and can close.", "With spin–orbit coupling a gap in r²SCAN+rVV10 is usually too narrow, so it needn't be nearer the real one than the gap without."], "caution": "Some of these results are doubtful; see the notes after them.", "values": {"electronic_permittivity": 7.14, "refractive_index": 2.67, "principal_refractive_indices": [2.617, 2.677, 2.723], "birefringence": 0.106, "reflectance_below_the_gap": 0.207, "electronic_polarisability_Å3_per_formula_unit": 30.5, "electronic_permittivity_tensor": [[6.91, 0, -0.12], [0, 7.41, 0], [-0.12, 0, 7.11]], "born_charges_e": [{"site": "Ba", "mean": 2.88, "tensor": [[2.77, 0, -0.24], [0, 2.87, 0], [-0.1, 0, 3.0]]}, {"site": "Cu", "mean": 0.89, "tensor": [[0.87, 0, -0.04], [0, 1.02, 0], [-0.09, 0, 0.77]]}, {"site": "Te", "mean": -2.43, "tensor": [[-2.21, 0, 0.12], [0, -2.53, 0], [0.07, 0, -2.55]]}, {"site": "S", "mean": -2.67, "tensor": [[-2.87, 0, 0.33], [0, -2.71, 0], [0.24, 0, -2.44]]}]}, "structure": {"cell": {"a": 12.749, "b": 4.339, "c": 8.032, "beta": 121.05}, "sites": [["Ba", "4i", 0.4572, 0, 0.7068], ["Cu", "4i", 0.2044, 0, 0.0657], ["Te", "4i", 0.1868, 0, 0.7189], ["S", "2a", 0, 0, 0]], "relaxed_in": "r²SCAN+rVV10", "starting_structure": "a calculated one from the Alexandria database"}, "ground_state": {"method": "r²SCAN+rVV10", "program": "dft", "energy_above_hull_meV_per_atom": 31, "magnetic_order": "none"}, "notes_on_the_results": {"notes": ["Those differ slightly, which adds to the error of any difference between the runs, and can by itself fail a check.", "The field's first k-mesh was too coarse, so HSE06's response is from a finer one.", "Where the gap without exact exchange is narrow or closed, as it is here, HSE06's electronic permittivity can be far off."]}, "run_times": {"this_property": ["HSE06 single point (7 atoms, 45 k-points): 17 s on 16 vCPUs (Intel Xeon).", "HSE06 DFPT permittivity and Born charges with their ground state (7 atoms, 45 k-points): 12 min on 16 vCPUs (Intel Xeon).", "r²SCAN DFPT permittivity and Born charges with their ground state (7 atoms, 45 k-points): 67 s on 16 vCPUs (Intel Xeon).", "r²SCAN DFPT permittivity and Born charges with their ground state (7 atoms, 135 k-points, further k-points of its own for the field's response): 47 s on 16 vCPUs (AMD EPYC).", "HSE06 DFPT permittivity and Born charges with their ground state (7 atoms, 225 k-points, further k-points of its own for the field's response): 4.7 min on 32 vCPUs (Intel Xeon).", "Together these used 6.2 vCPU-hours."]}}